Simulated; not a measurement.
{"material": "amorphous SiO₂/largely crystalline HfO₂ with an oxide layer of 75% Ra and 25% Dy", "family": "dipole layers between amorphous silica and largely crystalline hafnia", "design": {"dopant": "Ra", "codopant": "Dy", "share": 25}, "added_cations_1e14_per_cm2": {"Dy": 1.81, "Ra": 5.44}, "method": "Learned potentials made this structure. NEP89 quenched the two films, and PET-MAD relaxed them, and then, with every mass set to 25 u, melted the middle of the stack at 5000 K, held it at 3200 K for 4.5 ps, cooled it to 1400 K in 9 ps and then to 100 K, and relaxed it. r²SCAN in our DFT code at 500 eV (PAW, Γ point, dipole correction) then relaxed it for up to 12 steps, towards 0.12 eV/Å. Atoms tagged 0 stayed where the potentials put them, and those tagged 2 moved as one body. The undoped stacks' and crystalline oxides' values were calculated beforehand in our DFT code, with the same PAW files. A threshold shift is the vacuum step of a blank, which is the same stack with a layer of HfO₂, less this stack's. The learned potential is poor for open 4f shells, so it melted Y in place of Dy, and only the DFT relaxation tells the two apart. There Dy is trivalent, with its 4f electrons held in the core, so their levels are left out of the gap.", "check_against_measurements": "This method missed its check: for six elements, differences between mean shifts were 0.32 V off, where 0.25 was allowed and predicting no change gives 0.44. That supports a large change's direction, and not its size. The other quantities are unchecked. Measured with Dy alone, in other stacks: about −0.25 V from a 1 nm cap, of which an unknown share reached the interface (Van Elshocht et al., Journal of Vacuum Science and Technology B 27, 209, 2009). No measured shift was compared for Ra.", "limits": "There is no silicon channel, gate metal or fixed charge, and the layer was put at the interface by hand. The potentials have no explicit long-range electrostatics. PET-MAD's energies favour large dipoles more than r²SCAN's do, so it probably exaggerates differences between layers. The slab's free faces can set its gap. The melt's height is fixed by an assumed volume for each oxide, which the added thickness mostly repeats.", "note": "This is one small glass. Its step scatters from glass to glass by 0.6 to 1.2 V, depending on the layer, so only the mean of many is a prediction. A state's shares are as our DFT code divides it among the atoms, and another division would give other shares.", "caution": "Some of these results are doubtful; see the notes after them.", "zero_of_the_shifts": "The blank only adds HfO₂ to HfO₂, which should shift nothing, yet its vacuum step lies 0.26 ± 0.05 V from that of the stack with no layer, for an unknown cause. So the zero of these shifts is unsure by about that much, and those from the blank were mostly more negative than the measured ones.", "threshold_shift_of_all_cells_V": {"mean": -1.025, "standard_error": 0.08, "cells": 124, "mean_from_the_stack_with_no_layer": -0.768}, "r2SCAN": {"vacuum_step_hafnia_less_silica_eV": -0.056, "slab_gap_eV": 3.271, "highest_filled_state_shares": {"O": 0.95, "Si": 0.0, "Hf": 0.05, "Ra": 0.0, "Dy": 0.0}, "lowest_empty_state_shares": {"O": 0.5, "Si": 0.02, "Hf": 0.29, "Ra": 0.13, "Dy": 0.06}, "threshold_shift_V": -1.889, "largest_force_left_eV_per_angstrom": 0.041, "dopants": {"Dy": {"effective_coordination_number": 4.41, "oxygen_bond_angstrom": 2.201, "share_of_its_oxygens_on_Si": 0.8, "share_of_its_oxygens_on_Hf": 0.5}, "Ra": {"effective_coordination_number": 6.16, "oxygen_bond_angstrom": 2.819, "share_of_its_oxygens_on_Si": 0.23, "share_of_its_oxygens_on_Hf": 0.84}}, "Si_O_Si_bridges": 41, "oxygens_on_one_Si": 14, "O_O_bonds": 0}, "structure_from_the_learned_potentials": {"cell_angstrom": [10.5, 10.5, 30.0], "elements": "O O O O O Si Si O Si Si Si Si O O O O O O Si O O O Si O Si Si O Si Si O O O O O O Si O O O O Si O O O O Si Si Si O O O Si Si Si O O O O O O O Si O O O Si O O Si Si O O Hf Hf O Hf Hf O Hf O O O O O Hf O O O O Hf O O Hf Hf Hf Hf Hf O Hf O O Hf Hf O O O O O O O O Hf O O Hf O Hf O O O O O Hf O O Hf O O O O O Hf O O O O Hf O Hf O O O Hf O Ra O O O Dy Ra O Ra O O Ra Ra O O Ra Dy O", "tags": "11100010101011010011110001001100010111001110101101010011110111000111000021212112221112111112212111112221211122222222222121111112212221112112122211111111111111111", "positions_angstrom": [[7.422, 0.703, 9.897], [1.337, 7.754, 9.852], [6.385, 10.254, 14.417], [3.056, 2.138, 5.278], [9.836, 2.84, 7.571], [6.588, 8.017, 8.528], [8.981, 5.621, 11.756], [6.633, 6.939, 7.324], [2.817, 8.237, 9.34], [5.746, 5.693, 6.836], [0.579, 2.184, 13.787], [9.728, 3.36, 6.016], [9.508, 9.567, 10.304], [3.464, 9.883, 13.105], [7.892, 8.933, 8.373], [2.288, 0.19, 10.917], [4.562, 0.267, 6.445], [6.863, 2.815, 7.511], [6.183, 7.113, 11.532], [2.292, 2.801, 11.292], [1.737, 1.576, 14.625], [6.346, 7.35, 9.958], [1.737, 2.535, 6.112], [1.404, 1.349, 7.188], [3.181, 6.99, 6.691], [0.675, 6.289, 9.941], [0.522, 5.616, 8.52], [4.098, 9.515, 7.312], [7.068, 9.416, 13.25], [4.706, 5.734, 14.684], [2.936, 9.624, 8.464], [5.341, 8.984, 8.201], [10.031, 4.957, 6.142], [0.337, 1.491, 12.256], [1.696, 6.51, 6.29], [1.388, 1.481, 10.985], [3.656, 8.482, 10.705], [2.921, 7.118, 13.194], [3.284, 7.019, 8.326], [5.412, 4.876, 8.197], [3.613, 9.908, 11.512], [0.468, 1.727, 9.7], [7.614, 6.466, 11.948], [1.871, 3.975, 6.88], [3.283, 4.533, 12.845], [6.883, 3.196, 5.916], [8.657, 7.814, 15.256], [1.946, 4.196, 12.043], [3.531, 8.483, 6.189], [0.855, 3.826, 13.283], [0.426, 2.668, 5.156], [4.014, 5.974, 13.28], [5.512, 3.273, 8.311], [0.095, 1.511, 8.143], [8.885, 4.056, 11.67], [6.082, 8.552, 12.308], [1.4, 5.284, 11.002], [9.947, 6.274, 12.9], [6.562, 4.777, 5.787], [4.881, 0.27, 10.91], [6.457, 1.938, 12.069], [8.536, 10.171, 9.174], [9.449, 0.382, 8.046], [4.343, 6.039, 6.111], [8.344, 2.953, 5.308], [6.048, 1.342, 10.624], [5.539, 2.628, 9.78], [5.046, 6.124, 12.003], [0.892, 5.282, 6.982], [4.426, 1.811, 6.069], [4.299, 2.592, 7.492], [5.72, 2.302, 5.221], [7.409, 1.812, 24.414], [9.179, 2.342, 16.538], [2.156, 0.669, 24.833], [1.318, 0.315, 19.652], [3.909, 1.819, 24.414], [7.786, 9.02, 18.923], [10.447, 5.365, 14.701], [2.154, 5.922, 24.841], [0.406, 3.072, 22.835], [9.156, 8.362, 24.783], [2.175, 9.659, 21.023], [4.322, 2.942, 16.345], [3.876, 2.968, 20.803], [5.661, 0.668, 24.837], [9.117, 6.671, 20.562], [2.176, 1.916, 20.672], [5.464, 4.315, 21.202], [7.89, 8.135, 20.729], [0.48, 4.579, 19.112], [0.404, 5.597, 23.027], [3.904, 7.072, 24.411], [4.277, 1.856, 17.971], [9.157, 9.73, 23.305], [5.331, 5.729, 19.788], [9.414, 8.708, 17.767], [5.954, 7.428, 20.629], [9.006, 5.19, 19.117], [8.964, 0.364, 17.06], [9.154, 5.92, 24.844], [0.406, 1.815, 24.414], [5.658, 9.733, 23.308], [6.946, 5.475, 18.737], [5.656, 5.924, 24.841], [10.452, 3.87, 15.997], [5.505, 0.32, 17.421], [2.26, 4.416, 21.203], [7.409, 0.347, 23.016], [5.656, 3.11, 24.788], [9.157, 3.107, 24.797], [2.156, 9.736, 23.305], [2.153, 8.363, 24.777], [0.406, 8.323, 22.824], [7.407, 7.069, 24.413], [0.406, 0.35, 23.019], [9.156, 4.479, 23.322], [7.416, 3.07, 22.835], [5.653, 8.365, 24.783], [8.19, 10.2, 12.393], [3.907, 8.324, 22.825], [4.953, 1.472, 19.946], [0.57, 3.288, 20.658], [4.157, 3.749, 18.935], [0.55, 9.171, 18.716], [9.493, 8.501, 11.946], [0.518, 9.044, 12.814], [7.411, 8.319, 22.827], [3.905, 5.596, 23.028], [7.34, 2.032, 15.86], [3.91, 0.35, 23.021], [5.656, 4.484, 23.319], [2.158, 3.11, 24.789], [10.326, 1.65, 19.686], [9.196, 4.059, 20.997], [8.528, 3.414, 18.018], [0.405, 7.071, 24.411], [7.578, 8.503, 16.265], [7.067, 0.06, 16.32], [9.155, 0.664, 24.835], [9.001, 9.688, 21.251], [7.408, 5.596, 23.027], [2.154, 4.483, 23.317], [3.908, 3.072, 22.832], [4.434, 9.141, 19.42], [3.816, 6.607, 18.871], [8.181, 8.273, 13.753], [8.661, 6.194, 15.249], [8.549, 1.964, 12.253], [6.485, 4.796, 16.199], [1.342, 6.466, 15.292], [2.396, 4.908, 17.218], [2.644, 0.784, 18.188], [10.05, 8.502, 15.693], [1.256, 7.115, 20.608], [7.747, 1.702, 20.395], [9.65, 6.558, 10.516], [9.53, 6.734, 17.916], [4.314, 1.905, 13.985], [1.89, 8.52, 14.268], [9.528, 2.114, 14.283]]}, "structure_after_r2SCAN": {"cell_angstrom": [10.5, 10.5, 30.0], "elements": "O O O O O Si Si O Si Si Si Si O O O O O O Si O O O Si O Si Si O Si Si O O O O O O Si O O O O Si O O O O Si Si Si O O O Si Si Si O O O O O O O Si O O O Si O O Si Si O O Hf Hf O Hf Hf O Hf O O O O O Hf O O O O Hf O O Hf Hf Hf Hf Hf O Hf O O Hf Hf O O O O O O O O Hf O O Hf O Hf O O O O O Hf O O Hf O O O O O Hf O O O O Hf O Hf O O O Hf O Ra O O O Dy Ra O Ra O O Ra Ra O O Ra Dy O", "tags": "11100010101011010011110001001100010111001110101101010011110111000111000021212112221112111112212111112221211122222222222121111112212221112112122211111111111111111", "positions_angstrom": [[7.48, 0.693, 9.889], [1.387, 7.78, 9.834], [6.721, 10.41, 14.609], [3.056, 2.138, 5.278], [9.836, 2.84, 7.571], [6.588, 8.017, 8.528], [9.15, 5.696, 11.861], [6.633, 6.939, 7.324], [2.866, 8.255, 9.364], [5.746, 5.693, 6.836], [0.826, 2.317, 13.762], [9.728, 3.36, 6.016], [9.52, 9.502, 10.316], [3.642, 9.97, 13.086], [7.892, 8.933, 8.373], [2.378, 0.25, 10.895], [4.562, 0.267, 6.445], [6.863, 2.815, 7.511], [6.404, 7.285, 11.624], [2.438, 2.866, 11.178], [2.003, 1.624, 14.497], [6.421, 7.449, 10.02], [1.737, 2.535, 6.112], [1.404, 1.349, 7.188], [3.181, 6.99, 6.691], [0.787, 6.29, 9.939], [0.522, 5.616, 8.52], [4.098, 9.515, 7.312], [7.349, 9.532, 13.438], [4.948, 5.621, 14.734], [2.936, 9.624, 8.464], [5.341, 8.984, 8.201], [10.031, 4.957, 6.142], [0.477, 1.618, 12.24], [1.696, 6.51, 6.29], [1.497, 1.559, 10.953], [3.722, 8.537, 10.704], [3.213, 7.157, 13.261], [3.284, 7.019, 8.326], [5.412, 4.876, 8.197], [3.712, 9.986, 11.498], [0.524, 1.739, 9.682], [7.891, 6.73, 12.0], [1.871, 3.975, 6.88], [3.571, 4.578, 12.731], [6.883, 3.196, 5.916], [9.088, 8.014, 15.455], [2.204, 4.255, 11.983], [3.531, 8.483, 6.189], [1.13, 3.931, 13.232], [0.426, 2.668, 5.156], [4.275, 5.982, 13.343], [5.512, 3.273, 8.311], [0.095, 1.511, 8.143], [8.906, 4.149, 11.811], [6.351, 8.707, 12.444], [1.64, 5.35, 10.945], [10.15, 6.319, 12.976], [6.562, 4.777, 5.787], [4.974, 0.308, 10.859], [6.602, 1.948, 12.074], [8.568, 10.142, 9.197], [9.449, 0.382, 8.046], [4.343, 6.039, 6.111], [8.344, 2.953, 5.308], [6.158, 1.371, 10.641], [5.609, 2.647, 9.78], [5.361, 6.221, 12.12], [0.892, 5.282, 6.982], [4.426, 1.811, 6.069], [4.299, 2.592, 7.492], [5.72, 2.302, 5.221], [8.052, 2.143, 24.695], [9.654, 2.576, 16.682], [2.8, 1.0, 25.114], [1.87, 0.612, 19.967], [4.552, 2.15, 24.694], [8.45, 9.284, 19.172], [10.812, 5.496, 14.799], [2.797, 6.253, 25.122], [1.049, 3.403, 23.116], [9.8, 8.693, 25.064], [2.752, 9.988, 21.328], [4.72, 3.038, 16.567], [4.506, 3.321, 21.052], [6.304, 0.999, 25.118], [9.772, 6.992, 20.744], [2.806, 2.265, 20.863], [6.075, 4.668, 21.465], [8.561, 8.447, 20.989], [1.103, 4.873, 19.319], [1.047, 5.928, 23.307], [4.547, 7.403, 24.692], [4.812, 2.09, 18.261], [9.8, 10.061, 23.585], [5.997, 6.07, 20.031], [9.994, 8.999, 17.951], [6.632, 7.732, 20.894], [9.632, 5.499, 19.308], [9.458, 0.613, 17.186], [9.797, 6.251, 25.125], [1.049, 2.146, 24.695], [6.301, 10.064, 23.589], [7.569, 5.753, 18.939], [6.299, 6.255, 25.121], [11.006, 3.964, 16.006], [6.083, 0.573, 17.702], [2.886, 4.754, 21.485], [8.052, 0.678, 23.297], [6.299, 3.442, 25.069], [9.8, 3.438, 25.077], [2.799, 10.067, 23.586], [2.796, 8.694, 25.058], [1.049, 8.654, 23.105], [8.05, 7.4, 24.694], [1.049, 0.681, 23.299], [9.799, 4.81, 23.602], [8.059, 3.401, 23.116], [6.296, 8.696, 25.064], [8.463, 10.292, 12.535], [4.55, 8.655, 23.106], [5.581, 1.795, 20.244], [1.193, 3.629, 20.904], [4.737, 4.033, 19.136], [1.091, 9.523, 18.928], [9.636, 8.527, 12.03], [0.754, 9.009, 12.735], [8.054, 8.65, 23.108], [4.548, 5.928, 23.309], [7.788, 2.286, 16.025], [4.553, 0.681, 23.302], [6.3, 4.816, 23.599], [2.801, 3.441, 25.069], [10.914, 1.979, 20.002], [9.826, 4.4, 21.228], [9.13, 3.715, 18.139], [1.048, 7.402, 24.691], [8.079, 8.757, 16.49], [7.538, 0.31, 16.491], [9.798, 0.995, 25.115], [9.622, 10.031, 21.526], [8.051, 5.927, 23.308], [2.797, 4.814, 23.598], [4.551, 3.403, 23.112], [5.044, 9.492, 19.803], [4.498, 6.932, 19.09], [8.453, 8.386, 13.958], [9.109, 6.388, 15.483], [8.704, 2.051, 12.418], [6.798, 4.932, 16.49], [1.687, 6.622, 15.334], [2.963, 5.287, 17.407], [3.234, 0.96, 18.498], [10.503, 8.744, 15.736], [1.925, 7.409, 20.86], [8.364, 2.035, 20.715], [9.802, 6.518, 10.562], [10.171, 7.034, 18.094], [4.573, 2.071, 14.15], [2.134, 8.634, 14.26], [9.804, 2.311, 14.329]]}, "notes_on_the_results": {"known_limit": "Where our DFT code holds a lanthanide's 4f shell in the core, it uses pslibrary's PAW files with an added f projector. That projector was set by agreement with VASP, so a repeat in VASP isn't wholly independent. "}, "run_times": ["melt and quench of 2 cells with the learned potential PET-MAD, 64 runs (161 atoms): 2,037 to 5,938 s each on 4 vCPUs (AMD EPYC, Intel Xeon).", "r²SCAN relaxation in our DFT code, 127 runs (161 atoms): 320 to 2,757 s each on 16 vCPUs (AMD EPYC, Intel Xeon).", "HSE06 single point in our DFT code, 4 runs (161 atoms): 553 to 1,303 s each on 16 vCPUs (AMD EPYC, Intel Xeon)."]}